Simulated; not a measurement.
{"formula": "Rb2HgSnTe4", "space_group": "I-42m", "property": "relaxed structure and formation energy", "method": {"name": "r²SCAN+rVV10", "program": "dft", "known_error": "On compounds with a large volume per atom in our tests, it missed measured formation enthalpies by 0.06 eV per atom and volumes by 1.7% on average. Its competing phases and elements may have used one too. Put on one zero, their energies agreed within 0.13 meV per atom in nine of ten, but about one magnetic run in fifty ended in another state."}, "notes": ["A learned potential took the relaxation's first steps, and DFT finished it. No distortion of lower symmetry was looked for, except any that an order of spins or orbitals brings, so the crystal may be unstable against one.", "The values with spin–orbit coupling rest on a further run, with no atom moved. All the others leave it out.", "The hull is built from a list of measured and predicted phases of these elements, in the same method. Most of those were relaxed by a learned potential and then loosely by DFT, which in a few left the potential's cell as it was.", "Our list of phases has no other structure of this formula, so none was compared.", "Without spin–orbit coupling, a narrow gap in r²SCAN+rVV10 of a compound of Sb, Te, Hg or Tl can be too wide as well as too narrow.", "With spin–orbit coupling a gap in r²SCAN+rVV10 is usually too narrow, so it needn't be nearer the real one than the gap without."], "values": {"formation_energy_eV_per_atom": -0.705, "energy_above_hull_meV_per_atom": 0, "cohesive_energy_eV_per_atom": 2.69, "band_gap_eV": 0.8, "gap_is_direct": false, "least_direct_gap_eV": 1.14, "density_g_per_cm3": 5.8, "volume_Å3_per_atom": 35.82, "magnetic_order": "none", "formation_energy_with_spin_orbit_eV_per_atom": -0.706, "band_gap_with_spin_orbit_eV": 0.59, "least_direct_gap_with_spin_orbit_eV": 1.06, "dimensions_of_bonding": 3, "is_polar": false, "nearest_neighbours_Å": {"Sn–Te": 2.78, "Hg–Te": 2.89, "Rb–Te": 3.7}, "neighbours": {"Rb": "8 Te (4 at 3.70 and 4 at 3.79 Å) and 2 Rb at 3.71 Å", "Hg": "4 Te at 2.89 Å [HgTe₄ tetrahedron, angles 96 to 117°]", "Sn": "4 Te at 2.78 Å [SnTe₄ tetrahedron, angles 101 to 114°]", "Te": "1 Sn at 2.78 Å, 1 Hg at 2.89 Å (Sn–Te–Hg 82°) and 4 Rb (2 at 3.70 and 2 at 3.79 Å)"}, "shortest_distances_of_other_pairs_Å": {"Hg–Sn": 3.71}, "lowest_mixture_of_other_formulas": [{"formula": "Rb2Hg3Te4", "space_group": "Pbcn", "share_of_atoms": 0.375, "formation_energy_eV_per_atom": -0.601, "structure_is_from": "the Materials Project"}, {"formula": "Rb2SnTe3", "space_group": "Cmce", "share_of_atoms": 0.375, "formation_energy_eV_per_atom": -0.848, "structure_is_by_analogy": true}, {"formula": "Rb2SnTe5", "space_group": "I4/mcm", "share_of_atoms": 0.167, "formation_energy_eV_per_atom": -0.661, "structure_is_from": "the Materials Project"}, {"formula": "SnTe", "space_group": "Fm-3m", "share_of_atoms": 0.083, "formation_energy_eV_per_atom": -0.283, "structure_is_from": "the Materials Project"}], "energy_above_that_mixture_meV_per_atom": -28}, "measured": ["Measured at 100 K: a = 8.766 Å and c = 7.353 Å (Thiele et al., Inorganic Chemistry, 2012; COD 4328717). The relaxed volume is 1.4% larger. In the measured cell, the relaxed fractional coordinates put every atom within 0.03 Å of its measured place.", "Measured: volume 35.31 Å³/atom (100 K, diffraction)."], "structure": {"cell": {"a": 8.789, "c": 7.418}, "sites": [["Rb", "4c", 0, 0.5, 0], ["Hg", "2a", 0, 0, 0], ["Sn", "2b", 0, 0, 0.5], ["Te", "8i", 0.1726, 0.1726, 0.2615]], "relaxed_in": "r²SCAN+rVV10", "before_relaxation": {"source": "a measured one from the Crystallography Open Database", "space_group": "I-42m", "cell": {"a": 8.766, "c": 7.353}, "sites": [["Rb", "4c", 0, 0.5, 0], ["Hg", "2a", 0, 0, 0], ["Sn", "2b", 0, 0, 0.5], ["Te", "8i", 0.1711, 0.1711, 0.2586]]}}, "notes_on_the_results": {"notes": ["Through its 4 Te, Hg shares edges with 2 Sn. Through its 4 Te, Sn shares edges with 2 Hg. That count leaves out Rb.", "The formation energy is relative to bcc Rb, solid Hg, grey Sn and trigonal Te.", "The relaxed crystal is itself among the listed phases, one from the Materials Project, and the Materials Project or the COD lists a sample in its space group.", "No moments survive from a start with parallel spins.", "The band gap is indirect, from a point near k = (0.17, 0.17, 0) to the zone-boundary point k = (1, 0, 0). The least direct gap lies at the zone-boundary point k = (1, 0, 0). Here k is in the reciprocal axes of the conventional cell."]}, "run_times": {"relaxation_and_ground_state": ["r²SCAN+rVV10 single point, 3 runs (8 atoms): from 10 s (3×3×3 k-mesh) to 28 s (6×6×6 k-mesh) on 4 vCPUs (AMD EPYC), summing to 57 s.", "r²SCAN+rVV10 relaxation (8 atoms, 4×4×4 k-mesh, 6 steps): 27 s on 4 vCPUs (AMD EPYC).", "r²SCAN+rVV10 relaxation (8 atoms, 5×5×5 k-mesh, 4 steps): 9 s on 16 vCPUs (AMD EPYC).", "r²SCAN+rVV10 single point with band energies, 3 runs (8 atoms, 32 k-points): from 10 s (bands at 9 k-points) to 17 s (bands at 38 k-points) on 4 vCPUs (AMD EPYC), summing to 40 s.", "r²SCAN+rVV10+SOC single point with band energies, 2 runs (8 atoms, 3×3×3 k-mesh): 12 s (bands at 10 k-points) and 17 s (with a search for the band edges over many further k-points) on 16 vCPUs (AMD EPYC).", "Together these used 18 vCPU-minutes."]}}